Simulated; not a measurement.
{"formula": "KH2ICl8", "space_group": "P-1", "property": "refractive index and optical absorption", "method": {"name": "r²SCAN+rVV10 by independent particles, moved to HSE06's gap, without excitons, local fields, phonons or spin–orbit coupling", "program": "dft", "known_error": "In our tests on 54 crystals with direct gaps over 1.2 eV, it missed the refractive index measured below the gap by 3% on average, while Abbe numbers were about a quarter too high, and absorption near the edge was often only half the measured."}, "notes": ["Local fields would lower the index and the absorption most for light polarised perpendicular to its layers. In our tests on four layered semiconductors, that index less the one within the layers was 0.2 to 0.6 too high, so a large birefringence may be half the real one, and a small one many times too small or of the wrong sign. If p, d or f levels of I form a band edge, spin–orbit coupling mixes them, which can shrink the spread between polarisations.", "The onsets share the error of HSE06's gap. In our tests on 150 semiconductors to which it gave 1 to 4 eV, HSE06 missed the measured gap by 0.3 eV on average, and was up to about 1 eV too narrow in ionic ones.", "Coordinates of k are in the reciprocal axes of the conventional cell.", "The remaining notes are on the crystal's structure and ground state.", "The gap of a halide in r²SCAN+rVV10 is typically 25 to 35% too narrow, by our tests.", "With spin–orbit coupling a gap in r²SCAN+rVV10 is usually too narrow, so it needn't be nearer the real one than the gap without."], "caution": "Some of these results are doubtful; see the notes after them.", "values": {"refractive_index_at_long_wavelengths": 2.08, "electronic_permittivity": 4.35, "refractive_index_at_589_nm": 2.3, "refractive_index_at_589_nm_by_polarisation": {"at 24° from b": 2.22, "at 16° from a": 2.24, "along c": 2.43}, "birefringence_at_long_wavelengths": 0.103, "birefringence_at_589_nm": 0.21, "abbe_number": 4.5, "onset_of_direct_absorption_at_1_per_μm_eV": 2.79, "onset_above_band_gap_eV": 0.04, "onset_of_direct_absorption_at_10_per_μm_eV": 2.81, "direct_absorption_at_589_nm_per_μm": 0, "efficiency_of_an_ideal_solar_cell_0.5_μm_thick_by_direct_absorption_percent": 7.2}, "structure": {"cell": {"a": 6.324, "b": 6.493, "c": 8.227, "alpha": 71.57, "beta": 78.07, "gamma": 81.13}, "sites": [["K", "1a", 0, 0, 0], ["H", "2i", 0.4581, 0.2686, 0.2068], ["I", "1g", 0, 0.5, 0.5], ["Cl", "2i", 0.0527, 0.5185, 0.7889], ["Cl", "2i", 0.1711, 0.8465, 0.3526], ["Cl", "2i", 0.361, 0.2833, 0.4768], ["Cl", "2i", 0.5095, 0.2169, 0.0618]], "relaxed_in": "r²SCAN+rVV10", "starting_structure": "a calculated one from the Alexandria database"}, "ground_state": {"method": "r²SCAN+rVV10", "program": "dft", "energy_above_hull_meV_per_atom": 26, "magnetic_order": "none"}, "notes_on_the_results": {"notes": ["Every transition is moved up by 0.48 eV, which makes the least direct gap 2.79 eV, as in HSE06. The band gap in HSE06 is 2.74 eV, and without phonons nothing is absorbed between the two.", "The transition across r²SCAN+rVV10's least direct gap, at a point near k = (0.43, −0.1, 0.5), is allowed: its Kane energy 2|p|²/m is 1.57 eV, as a mean over polarisations.", "Some polarisation reaches 1 per μm at 2.79 eV, and at 3.17 eV all of them do, a spread of 0.39 eV. The first polarisation lies at 5° from c and the last at 26° from b, 88° apart.", "Up to 10 eV, the mean ε₂, smoothed by 0.1 eV, has peaks of 3.3 at 2.9 eV, 7.5 at 3.6 eV and 4.5 at 5.3 eV.", "Sunlight (AM1.5G) offers 3.6 mA/cm² above the band gap of 2.74 eV, of which a film 500 nm thick on a mirror, with no reflection at its front, absorbs 3.2. With only the radiative loss of a perfect absorber with that gap, a film's efficiency would be 7.2%.", "Spin–orbit coupling, which is left out, narrows the least direct gap by 0.26 eV, and may move the onsets by as much. The Abbe number would be lower, with the edge so near to blue light."]}, "run_times": {"this_property": ["HSE06 single point with band energies (12 atoms, 40 k-points, bands at 6 k-points): 32 s on 16 vCPUs (Intel Xeon).", "r²SCAN+rVV10 single point with independent-particle optics (12 atoms, 60 k-points, 99 bands, k·p interpolation between the k-points): 33 s on 16 vCPUs (Intel Xeon).", "r²SCAN+rVV10 single point with independent-particle optics (12 atoms, 60 k-points, 1 k-point for the optics, 22 empty bands): 7 s on 16 vCPUs (AMD EPYC).", "Together these used 19 vCPU-minutes."]}}